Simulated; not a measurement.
{"formula": "Y3CoNi8", "space_group": "R-3m", "property": "magnetocrystalline anisotropy and orbital moments", "method": {"name": "r²SCAN with spin–orbit coupling, in the projected form, by second variation, summed by tetrahedra", "program": "dft", "known_error": "On 20 ferromagnetic metals in our tests, given their measured structures and orders, it had the measured easy direction for 16 and the anisotropy constant within a factor of two for 10, but another order can reverse its sign. r²SCAN has no unique form for spins that can tilt. On 60 random magnets with small cells, in the DFT code but with smearing, older PAW data and coarser k-meshes, the spin–orbit part in its multicollinear form, which we trust less, differed from the projected form's by a median of 21%, and had the other sign for 6. In the projected form, second variation came within 10% of self-consistent runs for 56 of the 58 of those that had both."}, "notes": ["The anisotropy is for 0 K, and includes the dipolar energy. We haven't tested the orbital moments against measurements.", "An element's sites are numbered as they come in the structure.", "The remaining notes are on the crystal's structure and ground state.", "r²SCAN puts the magnetic metals Cr, Fe and Co too low in energy beside many of their compounds, so one that has been made can seem unstable, most of all where that element is among its competing phases.", "r²SCAN can give a metal moments that are too large, or that the real one lacks, and can choose the wrong order."], "caution": "The crystal's structure or ground state is in some doubt; see the notes after the results.", "structure": {"cell": {"a": 4.919, "c": 24.32}, "sites": [["Y", "3a", 0, 0, 0], ["Y", "6c", 0, 0, 0.1388], ["Co", "3b", 0, 0, 0.5], ["Ni", "6c", 0, 0, 0.333], ["Ni", "18h", 0.1664, 0.8336, 0.4146]], "relaxed_in": "r²SCAN", "starting_structure": "a calculated one from the Open Quantum Materials Database"}, "values": {"anisotropy_constant_MJ_per_m3": 0.15, "anisotropy_energy_meV_per_magnetic_atom": 0.15, "easy_axis": "c", "direction_is_clear_of_the_k_point_error": true, "spin_magnetisation_T": 0.19, "orbital_moments_μB": {"spins along c": {"Y1": -0.006, "Y2": -0.005, "Co": 0.074, "Ni1": 0.018, "Ni2": 0.023}, "spins along a": {"Y1": -0.003, "Y2": -0.003, "Co": 0.072, "Ni1": 0.027, "Ni2": 0.021}}}, "ground_state": {"method": "r²SCAN", "program": "dft", "energy_above_hull_meV_per_atom": 31, "magnetic_order": "ferromagnetic", "kind_of_order_is_decided_in_this_method": false}, "notes_on_the_results": {"notes": ["Spin–orbit coupling is added to the collinear state by second variation. In r²SCAN the spin moments within atomic spheres are Y1 −0.04, Y2 −0.10, Co 1.41, Ni1 0.23, Ni2 0.30 μB. The magnetic atoms are taken to be those of Co.", "The easy axis is c. Spins at right angles to it, along a, cost 0.154 meV per magnetic atom more, so K = 0.145 MJ/m³, to within about 0.024 from the k-points and how they are summed.", "In meV per magnetic atom, the energy along a less that along c is made of +0.119 from spin–orbit coupling in second variation with smearing, +0.024 from removing the smearing and +0.011 from the dipolar fields between the atoms (without a sample's shape). Half the change in each element's spin–orbit energy is Y −0.003, Co +0.107, Ni +0.007. That splits what two elements cause together equally between them, and would add up to the first part if second order were exact.", "Orbital moments are means over a site's atoms, projected on orthogonalised (Löwdin) atomic orbitals, in second variation, and positive where parallel to the atom's spin.", "The anisotropy field 2|K|/M would be 1.91 T and the hardness 2.23, but no field, magnetic hardness or energy product is given as a value where μ₀M is under 0.2 T.", "The dipolar part is summed over the spin density of the run without spin–orbit coupling. It leaves out each atom's field on itself, taking an atom to be all the points that lie nearest to it. With touching spheres as the atoms, it would be +0.012 meV per magnetic atom, in place of +0.011.", "In its projected form, r²SCAN sees the spin density only along the direction that is being tested, so a tilt of the spins away from that direction has no exchange field.", "The finest k-mesh has 2,048 points. The directions' energies are summed on it by tetrahedra, which have no smearing but converge more slowly with the k-mesh. The density, the spin and orbital moments and the elements' shares have a Gaussian smearing of 0.1 eV. The PAW data and the cutoff, of 561 eV, are the defaults of the DFT code.", "The remaining notes are on the crystal's structure and ground state.", "The magnetic order is undecided, since the lowest states are too close to rank with confidence."]}, "run_times": {"this_property": ["r²SCAN single point (12 atoms, 256 k-points, spin-polarised): 39 s on 4 vCPUs (Intel Xeon).", "NumPy and SciPy, dipolar sum over the spin density: 6 s on 4 vCPUs (Intel Xeon).", "r²SCAN single point with force-theorem magnetic anisotropy, continued from the converged state (12 atoms, 256 k-points, 2,048-point k-mesh for the non-self-consistent bands, spin-polarised): 5.6 min on 4 vCPUs (Intel Xeon).", "Together these used 25 vCPU-minutes."]}}